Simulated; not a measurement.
{"formula": "MgAg4", "space_group": "I4/m", "property": "relaxed structure and formation energy", "method": {"name": "r²SCAN", "program": "dft", "known_error": "On alloys and other crystals with few anions or none in our tests, it missed measured formation enthalpies by 0.05 eV per atom and volumes by 1.5% on average. Its competing phases and elements may have used any of our builds. Put on one zero, their energies agreed within 0.13 meV per atom in nine of ten, but about one magnetic run in fifty ended in another state."}, "notes": ["A learned potential took the relaxation's first steps, and DFT finished it. No distortion of lower symmetry was looked for, except any that an order of spins or orbitals brings, so the crystal may be unstable against one.", "The hull is built from a list of measured and predicted phases of these elements, in the same method. Most of those were relaxed by a learned potential and then loosely by DFT, which in a few left the potential's cell as it was.", "In our tests the cohesive energies of 22 transition metals missed by 0.4 eV per atom on average, and a compound carries its elements' errors in proportion.", "The states at the Fermi level are averaged over about 0.1 eV.", "The formation energy is relative to hcp Mg and fcc Ag."], "values": {"formation_energy_eV_per_atom": -0.103, "energy_above_hull_meV_per_atom": 2, "cohesive_energy_eV_per_atom": 2.74, "band_gap_eV": 0.0, "states_at_fermi_level_per_eV_per_atom": 0.27, "unenhanced_sommerfeld_coefficient_mJ_per_K2_per_mol_of_atoms": 0.64, "density_g_per_cm3": 8.69, "volume_Å3_per_atom": 17.42, "magnetic_order": "none", "dimensions_of_bonding": 3, "is_polar": false, "nearest_neighbours_Å": {"Ag–Ag": 2.9, "Mg–Ag": 2.91}, "neighbours": {"Mg": "12 Ag at 2.91 Å [cuboctahedron]", "Ag": "9 Ag (2 at 2.90 and 7 at 2.91 Å) and 3 Mg at 2.91 Å [cuboctahedron]"}, "lowest_mixture_of_other_formulas": [{"formula": "Mg3Ag13", "space_group": "P4mm", "share_of_atoms": 0.8, "formation_energy_eV_per_atom": -0.098, "structure_is_by_analogy": true}, {"formula": "MgAg3", "space_group": "Cmcm", "share_of_atoms": 0.2, "formation_energy_eV_per_atom": -0.13, "structure_is_by_analogy": true}], "energy_above_that_mixture_meV_per_atom": 2}, "structure": {"cell": {"a": 6.499, "c": 4.123}, "sites": [["Mg", "2a", 0, 0, 0], ["Ag", "8h", 0.2002, 0.4001, 0]], "relaxed_in": "r²SCAN", "before_relaxation": {"source": "a calculated one from the Alexandria database", "space_group": "I4/m", "cell": {"a": 6.623, "c": 4.095}, "sites": [["Mg", "2a", 0, 0, 0], ["Ag", "8h", 0.2008, 0.4003, 0]]}}, "notes_on_the_results": {"notes": ["Another structure of this formula, one from the Materials Project in space group R-3m, lies 77 meV per atom above the crystal.", "The relaxed crystal is itself among the listed phases, one from Alexandria.", "No lower state came from starting with parallel spins."]}, "run_times": {"relaxation_and_ground_state": ["The learned potential PET-MAD, first guess at the structure, which DFT may not use (5 atoms): 12 s on 4 vCPUs (AMD EPYC).", "r²SCAN single point, 5 runs (5 atoms): from 6 s (96 k-points, spin-polarised) to 14 s (1,215 k-points) on 4 vCPUs (AMD EPYC), summing to 44 s.", "r²SCAN relaxation (5 atoms, 500 k-points, 6 steps): 17 s on 4 vCPUs (AMD EPYC).", "r²SCAN relaxation (5 atoms, 1,215 k-points, 7 steps): 13 s on 16 vCPUs (AMD EPYC).", "r²SCAN single point with band energies (5 atoms, 500 k-points, bands at 366 k-points): 17 s on 4 vCPUs (AMD EPYC).", "Together these used 9.5 vCPU-minutes."]}}